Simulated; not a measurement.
{"formula": "SnO2", "space_group": "P4_2/mnm", "property": "point defect", "of": {"defect": "Cd on Sn's site"}, "method": {"name": "r²SCAN supercell at one k-point, searched from several starting structures in PBEsol, corrected for its size, and set against HSE06's band edges, with the energies of the states that are stable or nearly so from a larger supercell of 144 atoms", "program": "VASP 6.6.1, with our DFT code for the band edges and the permittivity, and pydefect 0.10.1 for the correction", "known_error": "This sort of defect wasn't checked systematically, but donors' levels deeper than 0.1 eV were 0.4 eV from measured ones on average, and anion vacancies' 0.6 eV; formation energies were 0.5 eV off for Schottky and Frenkel pairs, nearly all in halides, and a like calculation of neutral oxygen vacancies was 0.8 eV off; those tests had no larger supercell."}, "notes": ["Charges from 0 to −2 were calculated, in a supercell of 72 atoms whose images lie 9.5 Å apart. There, at one mean-value k-point, away from Γ, VASP relaxed twelve defect structures with PBEsol, and then, with r²SCAN, the best at each charge that the defect held. A relaxation stops, often at its first step in the second functional, once it is predicted to gain under 4 meV more in the first or 8 meV in the second, and that gain is counted. One that runs out of steps may have up to 50 meV left. The size correction (after Kumagai and Oba) uses a static permittivity of 9.6 to 11.9 by axis.", "O₂ is taken as no richer than at 1000 K and 1 bar, and all else is at 0 K.", "Each charge's spin was chosen at a k-point that splits degenerate levels, and in PBEsol unless another came close there, so a higher one may be the true one. Only the nearest neighbours are listed, so longer bonds may be left out. HSE06 often makes so wide a gap too narrow, by a few tenths of an eV or, in the widest, by over 2 eV, so levels may lie further from one edge or both than is given, and one just inside the true gap may be missed. The edges' error also passes into the formation energies of charged states, and of those with a shallow or localised carrier.", "The remaining notes are on the crystal's structure and ground state.", "The gap of an oxide of Zn, Cd, In or tetravalent Sn in r²SCAN is often half the real one."], "caution": "Some of these results are doubtful; see the notes after them.", "structure": {"cell": {"a": 4.76, "c": 3.201}, "sites": [["Sn", "2a", 0, 0, 0], ["O", "4f", 0.3059, 0.3059, 0]], "relaxed_in": "r²SCAN", "starting_structure": "a measured one from the Crystallography Open Database"}, "values": {"host_band_gap_eV": 2.84, "stable_charges": null, "transition_levels": [{"charges": "0/-1", "above_valence_band_eV": null, "below_conduction_band_eV": null}, {"charges": "-1/-2", "above_valence_band_eV": null, "below_conduction_band_eV": null}], "formation_energy_with_fermi_level_at_valence_band_top_eV": {"0": null, "-1": null, "-2": 7.18}, "formation_energy_with_fermi_level_in_mid_gap_eV": null, "growth_for_these_energies": {"favours_the_defect": "most", "chemical_potentials_from_elements_at_0_K_eV": {"Cd": -1.52, "Sn": -3.41}, "in_equilibrium_with": ["O₂ gas at 1000 K and 1 bar", "solid Cd₂SnO₄ from the Materials Project"]}, "unpaired_electrons": {"0": 2, "-1": 1, "-2": 0}}, "ground_state": {"method": "r²SCAN", "program": "our DFT code", "energy_above_hull_meV_per_atom": 0, "magnetic_order": "none"}, "notes_on_the_results": {"notes": ["Aligned by the mean electrostatic potential, HSE06's valence-band top lies 0.90 eV below r²SCAN's, and its conduction-band bottom 0.15 eV above r²SCAN's, whose gap is 1.80 eV with the supercell's settings. These values leave out spin–orbit coupling, which hardly changes the ground state's gap. Unless it is said below, a deep level stays put while those edges move, so its depth changes by that edge's shift.", "With r²SCAN, VASP also relaxed the states that are stable or nearly so in a larger supercell, of 144 atoms whose images lie 13.5 Å apart, and corrected them likewise. That changed their energies by +0.02 eV at 0, +0.03 eV at −1, 0.00 eV at −1 with the hole trapped and +0.09 eV at −2. The results include those changes, while the structures, the relaxation that follows a capture and any other state's energy are the first cell's. Counting from the valence-band top, the first cell alone gave (0/−1) at 1.28 eV; (−1/−2) at 1.71 eV. Not all of that is settled.", "At a charge of −2, it has 6 O at 2.18 to 2.24 Å, where Sn had 6 O at 2.06 Å. At a charge of −1, with one unpaired electron and 79% of the atoms' spin on four O and one Cd, it has 6 O at 2.15 to 2.23 Å, where Sn had 6 O at 2.06 Å. At a charge of 0, with two unpaired electrons and 79% of the atoms' spin on one Cd and six O, it has 6 O at 2.13 to 2.16 Å, where Sn had 6 O at 2.06 Å.", "The following capture's numbers are only for information, and aren't settled, since the energy of one of its two charges isn't. At a charge of 0 the defect can capture an electron from the conduction-band bottom, which frees 1.54 eV. The atoms then move, by 1.1 amu^½ Å in mass-weighted distance, and give 0.50 eV to phonons, so the emission peaks at 1.04 eV. Of that relaxation, 0.28 eV is the correction for the cell's size, mostly for the ions' polarisation beyond it. The motion and its forces are only those within the cell. By the forces that set off that motion, the phonons' mean energy is 64 meV. That makes the band 0.42 eV wide at half its height in the cold, and 0.46 eV at 300 K. The classical barrier to capture and the Huang–Rhys factor are too sensitive to the small forces that were left on the initial structure to be given. Any error in HSE06's gap passes into these energies. Stiff modes rule the phonons' mean energy, so a Huang–Rhys factor made from it would be a lower bound. In our tests in GaN, this method's emission peaks were 0.15 to 0.9 eV too low.", "No run was made at a positive charge, since the search stops where PBEsol shows no level of the defect's own for more holes, so such a state isn't ruled out.", "This method gives each carrier all of its band edge's move from r²SCAN to HSE06, or none of it, though a carrier may really take a part. Carriers that several atoms near the defect share, or that spread widely only in the larger supercell, are given none, which may leave the calculated state too low at a charge of 0 and −1. So the energy at a charge of 0 or −1 turns on that, and isn't settled. That leaves the list of stable charges and the levels (0/−1) and (−1/−2) unsettled.", "These numbers aren't settled, and are only for information. The charges that came out stable are 0, −1 and −2. With the Fermi level at the valence-band top, the formation energy came out at 4.12 eV at a charge of 0 and 5.41 eV at −1. Counted from the valence-band top, the runs put the level (0/−1) at 1.29 eV and the level (−1/−2) at 1.77 eV. In mid-gap the formation energy came out at 3.99 eV.", "The functionals HSE06 and DD-RSH-CAM agree that this defect can turn negative (an acceptor level), and that it is stable at a charge of 0, −1 and −2. A level counts here however deep it is, and needn't dope the crystal. Further charges may be stable in each. The defect has no settled list of charges in r²SCAN. Of the levels that can be compared, (0/−1) differs most: HSE06 and DD-RSH-CAM put it 32% and 41% of the way up their gaps, and differ by 9% of the gap. Levels that aren't settled in r²SCAN are left out of this comparison, and the functionals may differ more on those. These results aren't independent: each hybrid starts from r²SCAN's structures and spins and tries no other charge, and r²SCAN takes HSE06's band edges."]}, "run_times": {"this_property": ["Our DFT code, r²SCAN single point (6 atoms, 175 k-points): 2 s on 4 vCPUs (AMD EPYC).", "Our DFT code, HSE06 single point (6 atoms, 175 k-points): 9 s on 16 vCPUs (AMD EPYC).", "Our DFT code, r²SCAN single point with band energies (6 atoms, 250 k-points, bands at 4 k-points): 5 s on 4 vCPUs (AMD EPYC).", "Our DFT code, r²SCAN DFPT Γ-point phonons, permittivity and Born charges with their ground state (6 atoms, 192 k-points, further k-points of its own for the field's response): 4 s on one H100 GPU.", "pydefect, finite-size charge corrections, 22 runs: 2 to 6 s each on 4 vCPUs (AMD EPYC), summing to 71 s.", "Its runs, timed or not, include those on the perfect crystal, and any on an element, but not those behind its hull of competing phases."]}}